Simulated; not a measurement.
{"formula": "Sr2YNi2AlO7", "space_group": "Ima2", "property": "electronic permittivity and Born charges", "method": {"name": "HSE06 perturbation theory, with the ions held, on the structure from r²SCAN+U (U = 2.4 eV on Ni), in its magnetic order", "program": "dft", "known_error": "In our tests of HSE06 on 15 magnetic insulators, beside four in which it gave no value or didn't finish, the electronic permittivity was typically 6% from the measured one, and no crystal's mean error was much over 10%, except in two compounds of Eu, whose values were 20 and 51% too high."}, "notes": ["The indices and the reflectance, at normal incidence, hold well below the gap and above the vibrations, and the polarisability is by Clausius and Mossotti's relation. A single permittivity is a mean over directions, and the single index and the reflectance follow from the mean electronic permittivity. The principal indices are listed lowest first, and the birefringence is their spread.", "Tensors have x along a and y in the plane of a and b, and a Born tensor is that of the atom at its site's listed position, with a row for each direction of the field. An element's sites are numbered in the structure's order.", "The structure's stability wasn't tested in HSE06.", "The remaining notes are on the crystal's structure and ground state.", "In our tests on oxides of divalent Mn or Ni, the gap in r²SCAN with a U was mostly too narrow, by up to 1.8 eV.", "r²SCAN+U can choose the wrong magnetic order, or give one to a crystal that really has none."], "structure": {"cell": {"a": 21.712, "b": 5.614, "c": 5.481}, "sites": [["Sr", "8c", 0.1515, 0.0161, 0], ["Y", "4a", 0, 0, -0.005], ["Ni", "8c", 0.0836, 0.4993, 0.0022], ["Al", "4b", 0.25, 0.5757, 0.9719], ["O", "4b", 0.25, 0.6656, 0.6601], ["O", "8c", 0.0636, 0.2316, 0.2348], ["O", "8c", 0.0703, 0.7309, 0.2721], ["O", "8c", 0.1785, 0.0578, 0.5218]], "relaxed_in": "r²SCAN+U (U = 2.4 eV on Ni)", "starting_structure": "a calculated one from the Materials Project"}, "values": {"electronic_permittivity": 3.73, "refractive_index": 1.93, "principal_refractive_indices": [1.877, 1.953, 1.966], "birefringence": 0.09, "reflectance_below_the_gap": 0.101, "electronic_polarisability_Å3_per_formula_unit": 19.0, "electronic_permittivity_tensor": [[3.52, 0, 0], [0, 3.87, 0], [0, 0, 3.81]], "born_charges_e": [{"site": "Sr", "mean": 2.52, "tensor": [[2.51, -0.06, 0.07], [-0.05, 2.56, 0], [0.04, 0, 2.48]]}, {"site": "Y", "mean": 3.72, "tensor": [[3.61, 0.09, 0], [0.07, 3.81, 0], [0, 0, 3.74]]}, {"site": "Ni", "mean": 1.94, "tensor": [[1.23, 0, 0.02], [0.02, 2.36, 0.01], [0.04, -0.01, 2.24]]}, {"site": "Al", "mean": 2.63, "tensor": [[3.23, 0, 0], [0, 2.21, 0.03], [0, 0.1, 2.44]]}, {"site": "O1", "mean": -2.08, "tensor": [[-2.21, 0, 0], [0, -1.83, 0.37], [0, 0.4, -2.21]]}, {"site": "O2", "mean": -2.26, "tensor": [[-1.77, -0.07, -0.05], [-0.06, -2.54, 0.14], [-0.07, 0.14, -2.46]]}, {"site": "O3", "mean": -2.22, "tensor": [[-1.7, -0.05, 0.06], [-0.07, -2.53, -0.22], [0.06, -0.28, -2.44]]}, {"site": "O4", "mean": -2.11, "tensor": [[-2.59, 0.36, 0.09], [0.28, -1.95, -0.02], [0.09, 0, -1.8]]}]}, "ground_state": {"method": "r²SCAN+U", "program": "dft", "energy_above_hull_meV_per_atom": 54, "magnetic_order": "antiferromagnetic"}, "run_times": {"this_property": ["HSE06 single point (52 atoms, 12 k-points, spin-polarised): 5.8 min on 16 vCPUs (Intel Xeon).", "HSE06 DFPT permittivity and Born charges with their ground state (52 atoms, 12 k-points, further k-points of its own for the field's response, spin-polarised): 95 min on 32 vCPUs (Intel Xeon).", "Together these used 52 vCPU-hours."]}}